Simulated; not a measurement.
{"formula": "HoYN2", "space_group": "R-3m", "property": "electric field gradients and quadrupole couplings", "method": {"name": "r²SCAN", "program": "our DFT code", "known_error": "In our tests on 74 crystals, 83 quadrupole couplings of various elements lay typically 10% from the measured ones, and within 25% four times in five, though small ones can be far off."}, "notes": ["The gradients are for atoms at rest. Vzz is the tensor's principal value of largest size.", "The remaining notes are on the crystal's structure and ground state.", "Ho is calculated as trivalent, with its 4f electrons held in the core, so their moment and levels are left out. Its PAW file is pslibrary's, regenerated with an added f projector that was set by agreement with VASP."], "caution": "The crystal's structure or ground state is in some doubt; see the notes after the results.", "values": {"sites": {"Ho": {"Vzz_1e21_V_per_m2": null}, "Y": {"Vzz_1e21_V_per_m2": -0.31, "asymmetry": 0.0}, "N": {"Vzz_1e21_V_per_m2": 0.0}}}, "structure": {"cell": {"a": 3.446, "c": 16.885}, "sites": [["Ho", "3a", 0, 0, 0], ["Y", "3b", 0, 0, 0.5], ["N", "6c", 0, 0, 0.2507]], "relaxed_in": "r²SCAN", "starting_structure": "a calculated one from the Alexandria database"}, "ground_state": {"method": "r²SCAN", "program": "our DFT code", "energy_above_hull_meV_per_atom": 2, "magnetic_order_without_4f_moments": "none"}, "notes_on_the_results": {"notes": ["In 10²¹ V/m², Vzz comes out as +0.6 (asymmetry 0.00) at Ho. That isn't given as a value, since the 4f electrons are frozen as a round shell, which leaves out their own gradient.", "At N, Vzz is under 0.005 in size, and is counted as zero.", "The remaining notes are on the crystal's structure and ground state.", "In r²SCAN, a gap as narrow as this crystal's is often half the real one, or less."]}, "run_times": {"this_property": ["Our DFT code, r²SCAN single point with electric field gradients (4 atoms, 864 k-points): 2 s on 4 vCPUs (AMD EPYC)."]}}